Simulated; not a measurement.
{"property": "migration barrier of a dopant or an impurity", "host": "SiC", "host_structure": "3C", "guest": "F", "defect": "interstitial F", "charge": 1, "unpaired_electrons": 0, "choice_of_charge": "A rough first look in r²SCAN tried the charges +1 and −1. This one was taken as the lowest of those over part of the gap. It needn't be the stable one at a given Fermi level.", "definition": "The highest point of the lowest path that was found on which the guest can travel without end in at least one direction, counted from the defect's lowest form (a form is a relaxed local minimum), at a fixed charge and spin. As for diffusion in equilibrium, the path needn't pass through that form, though a guest that starts there has to get out of it first. The guest may take a host atom's site while that atom stays beside it (within 3.3 Å for the lowest form, unless the path has a lower one, and about 4.7 Å on the way, or 0.3 Å more in the larger cell). It leaves out the energy to form the defect, and any trapping at others.", "method": "Plane-wave PAW DFT in our DFT code, on the host's r²SCAN lattice, with the supercell fixed and all atoms free. Forms were relaxed from many starts and joined by climbing-image elastic bands, in r²SCAN at 420 eV, in 128 sites with one mean-value k-point. The search then went on from its low forms and hops in 250 sites with one mean-value k-point. In all it took 71 relaxations and 76 bands in r²SCAN. r²SCAN's barrier is from single points on the deciding structures, at 520 eV with 2×2×2 k-points. HSE06's adds to each of those the change from r²SCAN to HSE06 in the 128-site cell, where both relaxed the forms and the bands. HSE06 had no search of its own. The barrier has no spin polarisation. Single points at 420 eV, with the searches' k-points, then tested the lowest form and the highest saddle against r²SCAN's triplet and, if that lay under 2.5 eV above, against a start with opposite spins. Warnings about magnetism can come from those. A charged cell has a uniform background, and no correction, which would nearly cancel in a barrier. There is no zero-point, thermal, spin–orbit or added dispersion term.", "known_errors": "Against measured barriers of interstitials, r²SCAN missed 13 in covalent semiconductors, mostly silicon, by 0.11 eV on average (at worst 0.75 too low); 5 of H, Li and He in TiO₂, SnO₂ and In₂O₃ by 0.42 eV on average (at worst 1.15 too low); and 10 loosely measured ones, most in nitrides, by 0.43 eV on average (at worst 1.15 too low). HSE06 did about as well. None was of a halogen or in HfO₂, ZrO₂ or Al₂O₃, and a measured barrier can include trapping or be along a harder direction. The search can miss a lower form or path. A second one, with other random starts and twice the effort, moved 3 of 97 barriers by over 0.1 eV. VASP, on the same structures, came within 0.02 eV of 18 r²SCAN barriers of closed-shell defects in hosts with a gap, on average, and 0.11 at worst.", "doubts": ["Some of these results are doubtful; see the notes after them."], "migration_barrier_eV": {"r2SCAN": null, "HSE06": null}, "why_null": {"r2SCAN": "At the highest saddle, r²SCAN has a spin-polarised state 0.18 eV lower, in which holes have spread into the host's valence band, so the defect doesn't hold this charge there.", "HSE06": "At the highest saddle, r²SCAN has a spin-polarised state 0.18 eV lower, in which holes have spread into the host's valence band, so the defect doesn't hold this charge there."}, "path": {"about": "Structures and energies here are r²SCAN's as relaxed, before the final single points, and energies count from form A. A letter stands for all of a form's copies by symmetry, and a hop may be taken either way. Up to five of the lowest forms are listed, with those on the path. Other atoms than those named may lie well off their sites. A hop's end can differ from its form's energy, since with few k-points the copies do, and since nearly alike structures count as one form.", "forms": {"A": {"r2SCAN_energy_eV": 0.0, "is": "F 1.0 Å from a site of C. Nearest to the guest are 1 C at 1.52 Å and 1 Si at 1.63 Å."}, "B": {"r2SCAN_energy_eV": 1.41, "is": "F between the sites. Nearest to the guest are 4 Si at 1.89 to 1.90 Å and 6 C at 2.28 to 2.29 Å."}}, "hops": [{"hop": 1, "between": ["A", "B"], "largest_moves": "F by 1.6 Å", "r2SCAN_energies_along_it_eV": [0.08, 0.18, 1.08, 2.0, 1.45], "is_the_highest": true}], "a_sequence_of_hops_that_repeats": [1, 1], "at_the_highest_saddle": "Nearest to the guest are 2 Si at 1.75 to 1.86 Å, 2 Si at 2.09 Å and 1 C at 2.14 Å."}, "r2SCAN_as_relaxed_by_sites_in_the_supercell_eV": {"128": 1.82, "250": 2.0, "128, for the larger cell's form and saddle": 1.78}, "structures": {"about": "The cells are the host's r²SCAN ones. The atoms are those within 4.5 Å of the guest, in Å from it, as r²SCAN relaxed them. The saddle needn't lie beside the lowest form.", "space_group": "F-43m (216)", "conventional_cell_ang": [[4.356, 0.0, 0.0], [0.0, 4.356, 0.0], [0.0, 0.0, 4.356]], "supercell_ang": [[0.0, 10.891, 10.891], [10.891, 0.0, 10.891], [10.891, 10.891, 0.0]], "lowest_form": ["F 0.00 0.00 0.00", "C 0.48 -1.02 -1.01", "Si -1.25 0.74 0.75", "C 0.11 1.63 1.64", "Si 1.38 0.37 -1.91", "Si 1.38 -1.92 0.38", "C -2.08 1.55 -0.65", "C -2.08 -0.66 1.56", "Si -0.95 -1.86 -1.85", "C 2.31 1.47 -0.68", "C 2.31 -0.69 1.48", "Si 1.22 2.59 0.43", "Si 1.22 0.42 2.60", "C 0.17 1.47 -2.84", "C 0.17 -2.85 1.48", "Si -0.92 2.58 -1.75", "Si -0.92 -1.76 2.59", "Si 3.42 0.39 0.40", "C -2.02 -0.68 -2.84", "C -2.02 -2.85 -0.67", "Si -3.12 0.40 -1.75", "Si -3.12 -1.76 0.41", "C 0.15 3.67 -0.67", "C 0.15 -0.68 3.69", "C 2.43 -0.73 -2.94", "C 2.43 -2.95 -0.71", "Si -0.96 2.68 2.70", "Si -0.92 0.39 -3.95", "Si -0.92 -3.96 0.41", "C 0.19 -2.90 -2.89", "Si -3.17 2.65 0.44", "Si -3.17 0.43 2.66", "Si 3.48 -1.81 -1.79", "C -4.21 -0.68 -0.67", "C -2.04 3.70 1.53"], "highest_saddle": ["F 0.00 0.00 0.00", "Si 1.14 0.67 1.15", "Si -1.19 0.81 -1.18", "Si 1.06 -1.38 -1.15", "Si -1.15 -1.38 1.07", "C -0.19 2.13 -0.19", "C 2.26 -0.33 -0.04", "C -0.03 -0.33 2.26", "C -0.06 -0.30 -2.30", "C -2.31 -0.30 -0.05", "C -0.04 -2.49 -0.04", "Si -1.16 3.00 1.10", "Si 1.08 3.01 -1.16", "Si 3.26 0.79 -1.13", "Si -1.13 0.79 3.27", "C 2.13 1.89 2.14", "Si 1.03 0.79 -3.33", "Si -3.34 0.79 1.04", "C 2.14 1.87 -2.22", "C -2.23 1.87 2.15", "Si 3.27 -1.42 1.06", "Si 1.05 -1.42 3.28", "C -2.27 1.90 -2.27", "Si -1.15 -1.39 -3.34", "Si -3.34 -1.39 -1.14", "Si 1.04 -3.56 1.05", "Si -1.14 -3.56 -1.13", "C 2.14 -2.48 2.15", "C 2.14 -2.48 -2.23", "C -2.23 -2.48 2.14", "C -2.23 -2.47 -2.22"]}, "notes_on_the_results": {"doubts": ["At the highest saddle the closed shell isn't the lowest electronic state. With opposite spins free to part, and no net moment, a single point is lower in r²SCAN by 0.18 eV; in HSE06, on r²SCAN's structure in the smaller cell, by 0.07 eV. In r²SCAN a state with two unpaired electrons is 0.18 eV lower than the closed shell. The barrier as calculated is the closed shell's, and so may be too high."]}, "warnings_in_any_run_including_those_set_aside": {"cutoff_below_recommended": "The cutoff of 420 eV is below the recommended 500 eV.", "neb_end_point": "The last end point has a residual force of 0.212 eV/Å, so the barrier from this end point is underestimated.", "lost_moment": "An atom or the cell lost its initial magnetic moment.", "gap_may_close": "The band gap may be spurious or overestimated because this calculation uses exact exchange with too few k-points."}, "run_times": ["a first look at one charge, with several r²SCAN relaxations side by side, in our DFT code (129 atoms): 115 s on 16 vCPUs (AMD EPYC).", "a stretch of the search, which is many r²SCAN relaxations and elastic bands, in our DFT code, 2 runs (129 to 251 atoms): 3,335 to 5,762 s each on 16 vCPUs (AMD EPYC).", "r²SCAN single point, in our DFT code, 2 runs (129 atoms): 19 to 20 s each on 16 vCPUs (AMD EPYC).", "r²SCAN single point, at the higher cutoff and on the finer mesh, in our DFT code, 2 runs (251 atoms): 95 to 123 s each on 16 vCPUs (AMD EPYC).", "relaxations in r²SCAN and then in HSE06, in our DFT code (129 atoms): 68 s on 16 vCPUs (AMD EPYC).", "elastic bands in r²SCAN and then in HSE06, with their ends' relaxations, in our DFT code (129 atoms): 382 s on 16 vCPUs (AMD EPYC).", "HSE06 single point, in our DFT code (129 atoms): 60 s on 16 vCPUs (AMD EPYC).", "r²SCAN single points that test a closed shell against spin-polarised states, in our DFT code (251 atoms): 278 s on 16 vCPUs (AMD EPYC).", "r²SCAN and HSE06 single points that test a closed shell against spin-polarised states, in our DFT code, 2 runs (129 atoms): 359 to 407 s each on 16 vCPUs (AMD EPYC)."]}